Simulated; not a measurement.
{"formula": "Mg3AgAu12", "space_group": "P4/mmm", "property": "relaxed structure and formation energy", "method": {"name": "r²SCAN", "program": "dft", "known_error": "On alloys and other crystals with few anions or none in our tests, it missed measured formation enthalpies by 0.05 eV per atom and volumes by 1.5% on average. Its competing phases and elements may have used any of our builds. Put on one zero, their energies agreed within 0.13 meV per atom in nine of ten, but about one magnetic run in fifty ended in another state."}, "notes": ["A learned potential took the relaxation's first steps, and DFT finished it. No distortion of lower symmetry was looked for, except any that an order of spins or orbitals brings, so the crystal may be unstable against one.", "The values with spin–orbit coupling rest on a further run, with no atom moved. All the others leave it out.", "The hull is built from a list of measured and predicted phases of these elements, in the same method. Most of those were relaxed by a learned potential and then loosely by DFT, which in a few left the potential's cell as it was.", "In our tests the cohesive energies of 22 transition metals missed by 0.4 eV per atom on average, and a compound carries its elements' errors in proportion.", "The states at the Fermi level are averaged over about 0.1 eV.", "A label such as Mg1 counts that element's sites, in the structure's order.", "The formation energy is relative to hcp Mg, fcc Ag and fcc Au.", "Our list of phases has no other structure of this formula, so none was compared."], "structure": {"cell": {"a": 4.116, "c": 16.361}, "sites": [["Mg", "1a", 0, 0, 0], ["Mg", "2g", 0, 0, 0.2507], ["Ag", "1b", 0, 0, 0.5], ["Au", "1c", 0.5, 0.5, 0], ["Au", "1d", 0.5, 0.5, 0.5], ["Au", "2h", 0.5, 0.5, 0.2488], ["Au", "4i", 0, 0.5, 0.1246], ["Au", "4i", 0, 0.5, 0.3728]], "relaxed_in": "r²SCAN", "before_relaxation": {"source": "a calculated one from the Alexandria database", "space_group": "P4/mmm", "cell": {"a": 4.181, "c": 16.347}, "sites": [["Mg", "1a", 0, 0, 0], ["Mg", "2g", 0, 0, 0.2506], ["Ag", "1b", 0, 0, 0.5], ["Au", "1c", 0.5, 0.5, 0], ["Au", "1d", 0.5, 0.5, 0.5], ["Au", "2h", 0.5, 0.5, 0.2487], ["Au", "4i", 0, 0.5, 0.1244], ["Au", "4i", 0, 0.5, 0.3727]]}}, "values": {"formation_energy_eV_per_atom": -0.311, "energy_above_hull_meV_per_atom": 12, "cohesive_energy_eV_per_atom": 3.38, "band_gap_eV": 0.0, "states_at_fermi_level_per_eV_per_atom": 0.28, "unenhanced_sommerfeld_coefficient_mJ_per_K2_per_mol_of_atoms": 0.66, "density_g_per_cm3": 15.24, "volume_Å3_per_atom": 17.32, "magnetic_order": "none", "formation_energy_with_spin_orbit_eV_per_atom": -0.318, "band_gap_with_spin_orbit_eV": 0.0, "states_at_fermi_level_with_spin_orbit_per_eV_per_atom": 0.3, "dimensions_of_bonding": 3, "is_polar": false, "nearest_neighbours_Å": {"Mg–Au": 2.87, "Au–Au": 2.89, "Ag–Au": 2.91}, "neighbours": {"Mg1 and Mg2": "12 Au at 2.87 to 2.91 Å [cuboctahedron]", "Ag": "12 Au (4 at 2.91 and 8 at 2.93 Å) [cuboctahedron]", "Au1, Au3 and Au4": "8 Au at 2.89 to 2.91 Å and 4 Mg at 2.90 to 2.91 Å [cuboctahedron]", "Au2": "4 Ag at 2.91 Å and 8 Au at 2.93 Å [cuboctahedron]", "Au5": "2 Mg at 2.87 Å, 8 Au (2 at 2.89, 4 at 2.91 and 2 at 2.93 Å) and 2 Ag at 2.93 Å [cuboctahedron]"}, "lowest_mixture_of_other_formulas": [{"formula": "Mg3Au10", "space_group": "P6_3/m", "share_of_atoms": 0.812, "formation_energy_eV_per_atom": -0.382, "structure_is_by_analogy": true}, {"formula": "Ag2Au3", "space_group": "P4/m", "share_of_atoms": 0.104, "formation_energy_eV_per_atom": -0.071, "structure_is_from": "OQMD"}, {"formula": "AgAu3", "space_group": "Pm-3m", "share_of_atoms": 0.083, "formation_energy_eV_per_atom": -0.06, "structure_is_from": "the Materials Project"}], "energy_above_that_mixture_meV_per_atom": 12}, "notes_on_the_results": {"notes": ["The relaxed crystal is itself among the listed phases, one from Alexandria.", "No lower state came from starting with parallel spins."]}, "run_times": {"relaxation_and_ground_state": ["The learned potential PET-MAD, first guess at the structure, which DFT may not use (16 atoms): 14 s on 4 vCPUs (AMD EPYC).", "r²SCAN single point, 4 runs (16 atoms): from 18 s (32 k-points, spin-polarised) to 51 s (144 k-points, spin-polarised, light settings) on 4 vCPUs (Intel Xeon), summing to 2.2 min.", "r²SCAN single point (16 atoms, 768 k-points): 16 s on 16 vCPUs (AMD EPYC).", "r²SCAN relaxation (16 atoms, 243 k-points, 5 steps): 13 s on 16 vCPUs (Intel Xeon).", "r²SCAN single point with band energies (16 atoms, 196 k-points, bands at 102 k-points): 17 s on 16 vCPUs (Intel Xeon).", "r²SCAN single point with density of states (16 atoms, 98 k-points, 784-point k-mesh for the density of states): 17 s on 16 vCPUs (Intel Xeon).", "r²SCAN+SOC single point with density of states (16 atoms, 98 k-points, 784-point k-mesh for the density of states): 75 s on 16 vCPUs (Intel Xeon).", "Together these used 47 vCPU-minutes."]}}